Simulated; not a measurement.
{"property": "hyperfine couplings of a paramagnetic defect, as ESR and ENDOR would see them", "host": "rutile TiO₂", "formula": "TiO2", "defect": "Rh on a site of Ti", "symbol": "Rh_Ti", "charge": 1, "spin_S": "1", "method": "Every coupling is calculated by DFT, and not measured, in the plane-wave PAW program VASP 6.6.1 (a patched build), with the tensors as in Szász, Hornos, Marsman and Gali (Phys. Rev. B 88, 075202). Each is under its method's name: the screened hybrid HSE06; DD-PBE0, an unscreened hybrid with a share of 1/ε∞ = 0.143 of exact exchange (with ε∞ from r²SCAN in our DFT code); the meta-GGA r²SCAN; or the GGA PBEsol. With less exact exchange a trapped carrier tends to spread further. The cell has 144 sites, on r²SCAN's lattice from our DFT code, with the Γ point alone, a cutoff of 400 eV and the PAW files O, Rh_sv_GW and Ti_sv. The starting structure and the spin came from an earlier search over sites, shapes and spins, in r²SCAN and HSE06 in our DFT code. HSE06 relaxed it at that spin, aiming at forces under 0.05 eV/Å. Each method was then made self-consistent at that one structure and spin, from HSE06's orbitals. The contact term includes VASP's perturbative term for the core's polarisation at O, Rh and Ti, which VASP finds with a GGA's potential in every method. No zero-field splitting is given, since this method can't give one for spins on heavier atoms or on separate anions. The calculation is scalar-relativistic, with no spin–orbit coupling, and so has no g shift and no orbital term. It has no vibrations either. Nuclear spins, moments and abundances are from EasySpin's table, after Stone (IAEA INDC(NDS)-0658 and 0650).", "lab_check": "For transition-metal guests' own nuclei, the method missed its check against 28 measured couplings: HSE06's median error in a coupling's size was 39%, with 8 within 30%. DD-PBE0's was 39%, r²SCAN's 51% and PBEsol's 48%. Even the 16 d³ and d⁵ ions of V to Fe, which have little orbital moment, were all too small in size in HSE06, by 30 to 57%. The 5 d⁷ and d⁸ ions of Co, Ni and Cu, whose orbital term is left out, were all too large, by 15 to 216%. For nuclei other than transition-metal guests' own, the method passed its check against 73 measured couplings of 45 centres: HSE06's median error in a coupling's size was 7%, with 65 within 30%. DD-PBE0's was 7%, r²SCAN's 10% and PBEsol's 19%. HSE06's median error in 16 measured quadrupole couplings' sizes was 8%, and 58 of 71 centres had the point group of their source's model. Signs weren't checked, and many of the measured values were read from abstracts or from others' tables. Another 8 measured centres have no finished calculation.", "known_error": "In tests in HSE06 on a few centres, the largest coupling of the atom with the most spin changed by up to 7% in a cell twice as large (5 centres, in SiC, AlN, Si₃N₄ and HfO₂), by up to 3% with a higher cutoff and finer grids (9 centres), and by under 1% when relaxed further (10). In the first two of those tests, weaker couplings changed by up to 11% and 6%. All of those were at the Γ point. For five more centres in smaller cells of InGaZnO₄, In₂O₃ and ZnO, three of them at a mean-value point, the higher cutoff and finer grids changed none by over 4%. In narrower gaps the spin reaches further, and the errors are larger: for Se⁺ in Si, in PBEsol, 512 sites on a mesh changed the nearest Si's coupling by about 20%, and a weaker one by over a factor of two. Each PAW file was tested on a few small radicals or free ions, against all-electron X2C in PySCF in the same functional, with the coupling's operator by our own code. Each isotope below has VASP's error in a for the worst test with s-like spin, and for the worst with pure p or d spin, whose a comes from polarisation alone, where there was such a test. Those errors are percentages of the all-electron HSE06 value, and a positive one lies on the side away from zero. With p or d spin, much of r²SCAN's and PBEsol's difference from HSE06 in a is this error in the core's treatment, so b and the atoms' spins compare the functionals more fairly. The field gradients weren't tested in that way. Quadrupole couplings of B, Zn, Ga, Ge and In may be somewhat off. Searching 47 defects again, with three times the random moves, found a state that was over 0.1 eV lower at 5 of their 154 stable charges (3%), all in oxides.", "definitions": "Couplings are for H = S·A·I, with the state's whole spin S, and include the sign of the isotope's magnetic moment. The isotropic part a is the contact term. The axial part b is half of the dipolar principal value of largest size, so an axial tensor has a + 2b along its axis and a − b across it. At g = 2, 28.0 MHz splits a line by 1 mT. Vzz is the electric field gradient's principal value of largest size, and η is |Vxx − Vyy|/|Vzz|. In the methods other than HSE06, b and Vzz are from the principal values whose axes lie nearest to HSE06's. An atom's spin is the net spin, in electrons, of all the space that is nearer to it than to any other atom, so a vacancy's is shared among its neighbours. The parts by angular momentum are those within its PAW sphere, which misses much of a diffuse orbital and can take in some of a neighbour's. Places are in Å from the defect's middle. They and the axes are in the Cartesian frame of the primitive cell below. A small v is a vacancy.", "notes": ["Spin lies in the d shell of Rh. Except in high-spin d⁵ and octahedral d³, the missing orbital term can change its couplings by up to a factor of three, or even their sign."], "structure_in_HSE06": {"in_words": "One Rh lies on a 6-fold site of Ti, with 6 O at 1.82 to 1.99 Å.", "atoms_as_element_x_y_z_spin": ["Rh 0.00 0.00 0.00 1.10", "O -1.29 -1.28 0.00 0.42", "O 0.94 -0.85 1.50 0.08", "O -0.85 0.94 1.50 0.08", "O 0.94 -0.85 -1.50 0.08", "O -0.85 0.94 -1.50 0.08", "O 1.41 1.41 0.00 0.06"]}, "spin_on_all_atoms_by_element": {"HSE06": {"O": 0.94, "Rh": 1.1, "Ti": -0.04}, "DD-PBE0": {"O": 0.99, "Rh": 1.03, "Ti": -0.03}, "r²SCAN": {"O": 1.01, "Rh": 1.02, "Ti": -0.03}, "PBEsol": {"O": 1.06, "Rh": 0.92, "Ti": 0.01}}, "isotopes": {"¹⁰³Rh": {"I": "1/2", "γ/2π_MHz/T": -1.348, "natural_abundance_percent": 100.0, "tests_on_radicals": {"with pure d spin": {"all_electron_a_in_HSE06_MHz": 95.3, "VASP's_error_percent": {"HSE06": 2, "r²SCAN": 7, "PBEsol": 1}}}}, "¹⁷O": {"I": "5/2", "γ/2π_MHz/T": -5.774, "Q_barn": -0.0256, "natural_abundance_percent": 0.038, "tests_on_radicals": {"with s-like spin": {"all_electron_a_in_HSE06_MHz": -275, "VASP's_error_percent": {"HSE06": 3, "r²SCAN": 15, "PBEsol": 6}}, "with pure p spin": {"all_electron_a_in_HSE06_MHz": -58.8, "VASP's_error_percent": {"HSE06": 5, "r²SCAN": 69, "PBEsol": 19}}, "VASP's_error_in_b_in_HSE06_percent": 2}}, "⁴⁷Ti": {"I": "5/2", "γ/2π_MHz/T": -2.404, "Q_barn": 0.302, "natural_abundance_percent": 7.44, "tests_on_radicals": {"with pure d spin": {"all_electron_a_in_HSE06_MHz": 54.8, "VASP's_error_percent": {"HSE06": 21, "r²SCAN": -7}}, "with s-like spin": {"all_electron_a_in_HSE06_MHz": -40.1, "VASP's_error_percent": {"HSE06": -18, "r²SCAN": 28, "PBEsol": -20}}, "VASP's_error_in_b_in_HSE06_percent": 6}}}, "about_the_shells": "No symmetry was imposed on the runs. The approximate point group has those of the crystal's operations that keep the nearby atoms within 0.07 Å (0.2 Å in a flexible network, if its bonds match), and the main spins and their couplings within 15%, in HSE06 or on a mesh if one was run. Spins and tensors are averaged over it, since the supercell and its k-point often have less symmetry than the defect. Where they split like nuclei by more than that, the group found is too low. A shell is the nuclei of one element that lie about as far from the defect's middle and whose principal values match within about 5% of the largest, by symmetry or by chance. Its values are their mean, and its place, neighbours and axis are those of one of them. Only the defect's own atoms, those with the most spin and the most strongly coupled are given, and none that lies nearly as close to the defect's image in the next cell. The values are for one frozen structure, whose spin can be gathered on fewer atoms than ESR finds. A real centre that hops or tunnels between like distortions shows their average, and one on another of the host's sites may differ.", "approximate_point_group": "Cs", "shells": [{"nucleus": "¹⁰³Rh", "count": 1, "role": "the defect's own and the one with the most spin in HSE06", "place_Å": "0.00 0.00 0.00", "neighbours": "6 O at 1.82 to 1.99 Å", "spin_on_each_atom": {"HSE06": 1.097, "DD-PBE0": 1.035, "r²SCAN": 1.016, "PBEsol": 0.922}, "spin_in_its_sphere_in_HSE06": {"s": 0.003, "d": 1.092}, "isotropic_a_MHz": {"HSE06": 37.6, "DD-PBE0": 33.0, "r²SCAN": 33.8, "PBEsol": 22.6}, "core's_part_of_a_in_HSE06_MHz": 12.2, "axial_b_MHz": {"HSE06": -10.3, "DD-PBE0": -9.77, "r²SCAN": -9.03, "PBEsol": -8.77}, "principal_values_in_HSE06_MHz": [50.1, 45.8, 17.0], "axis_of_b_in_HSE06": "0.71 0.71 -0.01"}, {"nucleus": "¹⁷O", "count": 1, "place_Å": "-1.29 -1.28 0.00", "from_the_nearest_atom_with_the_most_spin_Å": 1.82, "neighbours": "1 Rh at 1.82 Å and 2 Ti at 2.15 to 2.16 Å", "spin_on_each_atom": {"HSE06": 0.42, "DD-PBE0": 0.399, "r²SCAN": 0.387, "PBEsol": 0.369}, "spin_in_its_sphere_in_HSE06": {"s": 0.007, "p": 0.349}, "isotropic_a_MHz": {"HSE06": -16.0, "DD-PBE0": -10.6, "r²SCAN": -22.1, "PBEsol": -5.5}, "core's_part_of_a_in_HSE06_MHz": 29.6, "axial_b_MHz": {"HSE06": -20.9, "DD-PBE0": -18.4, "r²SCAN": -16.9, "PBEsol": -14.9}, "principal_values_in_HSE06_MHz": [-57.8, 18.9, -9.02], "axis_of_b_in_HSE06": "0.71 -0.71 0.00", "quadrupole_coupling_eQVzz/h_MHz": {"HSE06": -3.81, "DD-PBE0": -3.92, "r²SCAN": -4.03, "PBEsol": -3.88}, "η_in_HSE06": 0.57}, {"nucleus": "¹⁷O", "count": 4, "place_Å": "-0.85 0.94 1.50", "from_the_nearest_atom_with_the_most_spin_Å": 1.96, "neighbours": "1 Rh at 1.96 Å and 2 Ti at 1.96 to 2.00 Å", "spin_on_each_atom": {"HSE06": 0.081, "DD-PBE0": 0.089, "r²SCAN": 0.09, "PBEsol": 0.095}, "spin_in_its_sphere_in_HSE06": {"s": 0.002, "p": 0.066}, "isotropic_a_MHz": {"HSE06": -4.51, "DD-PBE0": -3.62, "r²SCAN": -6.41, "PBEsol": -2.42}, "core's_part_of_a_in_HSE06_MHz": 5.62, "axial_b_MHz": {"HSE06": -7.93, "DD-PBE0": -8.12, "r²SCAN": -8.13, "PBEsol": -7.82}, "principal_values_in_HSE06_MHz": [-20.4, 4.12, 2.72], "axis_of_b_in_HSE06": "0.77 0.62 -0.17", "quadrupole_coupling_eQVzz/h_MHz": {"HSE06": -5.3, "DD-PBE0": -5.04, "r²SCAN": -4.91, "PBEsol": -4.66}, "η_in_HSE06": 0.2}, {"nucleus": "¹⁷O", "count": 1, "place_Å": "1.41 1.41 0.00", "from_the_nearest_atom_with_the_most_spin_Å": 1.99, "neighbours": "2 Ti at 1.95 to 1.96 Å and 1 Rh at 1.99 Å", "spin_on_each_atom": {"HSE06": 0.06, "DD-PBE0": 0.064, "r²SCAN": 0.069, "PBEsol": 0.069}, "spin_in_its_sphere_in_HSE06": {"p": 0.044}, "isotropic_a_MHz": {"HSE06": 0.49, "DD-PBE0": 0.66, "r²SCAN": -2.23, "PBEsol": 1.06}, "core's_part_of_a_in_HSE06_MHz": 3.78, "axial_b_MHz": {"HSE06": -3.0, "DD-PBE0": -3.03, "r²SCAN": -3.16, "PBEsol": -2.84}, "principal_values_in_HSE06_MHz": [6.38, -5.52, 0.59], "quadrupole_coupling_eQVzz/h_MHz": {"HSE06": -4.33, "DD-PBE0": -4.07, "r²SCAN": -3.87, "PBEsol": -3.69}, "η_in_HSE06": 0.42}, {"nucleus": "¹⁷O", "count": 2, "place_Å": "-1.37 -1.36 2.96", "from_the_nearest_atom_with_the_most_spin_Å": 3.53, "neighbours": "3 Ti at 1.93 to 1.98 Å", "spin_on_each_atom": {"HSE06": 0.011, "DD-PBE0": 0.013, "r²SCAN": 0.014, "PBEsol": 0.018}, "spin_in_its_sphere_in_HSE06": {"p": 0.01}, "isotropic_a_MHz": {"HSE06": -1.39, "DD-PBE0": -1.43, "r²SCAN": -1.92, "PBEsol": -1.49}, "core's_part_of_a_in_HSE06_MHz": 0.81, "axial_b_MHz": {"HSE06": -0.67, "DD-PBE0": -0.74, "r²SCAN": -0.76, "PBEsol": -0.81}, "principal_values_in_HSE06_MHz": [-2.72, -1.18, -0.27], "axis_of_b_in_HSE06": "-0.37 -0.37 0.85", "quadrupole_coupling_eQVzz/h_MHz": {"HSE06": 1.89, "DD-PBE0": 1.64, "r²SCAN": 1.54, "PBEsol": 1.21}, "η_in_HSE06": 0.59}, {"nucleus": "¹⁷O", "count": 4, "place_Å": "-3.65 -0.85 1.47", "from_the_nearest_atom_with_the_most_spin_Å": 4.02, "neighbours": "3 Ti at 1.93 to 1.97 Å", "spin_on_each_atom": {"HSE06": 0.009, "DD-PBE0": 0.009, "r²SCAN": 0.01, "PBEsol": 0.01}, "spin_in_its_sphere_in_HSE06": {"p": 0.008}, "isotropic_a_MHz": {"HSE06": -0.8, "DD-PBE0": -0.69, "r²SCAN": -0.99, "PBEsol": -0.57}, "core's_part_of_a_in_HSE06_MHz": 0.64, "axial_b_MHz": {"HSE06": -0.89, "DD-PBE0": -0.9, "r²SCAN": -0.93, "PBEsol": -0.92}, "principal_values_in_HSE06_MHz": [-2.58, 0.14, 0.06], "axis_of_b_in_HSE06": "0.85 0.18 -0.49", "quadrupole_coupling_eQVzz/h_MHz": {"HSE06": 1.71, "DD-PBE0": 1.46, "r²SCAN": 1.36, "PBEsol": 1.03}, "η_in_HSE06": 0.88}, {"nucleus": "⁴⁷Ti", "count": 2, "place_Å": "-2.36 -2.34 1.55", "from_the_nearest_atom_with_the_most_spin_Å": 3.66, "neighbours": "6 O at 1.82 to 2.16 Å", "spin_on_each_atom": {"HSE06": -0.005, "DD-PBE0": -0.003, "r²SCAN": -0.003, "PBEsol": 0.002}, "spin_in_its_sphere_in_HSE06": {"p": 0.001, "d": -0.006}, "isotropic_a_MHz": {"HSE06": 0.45, "DD-PBE0": 0.4, "r²SCAN": 0.69, "PBEsol": 0.41}, "core's_part_of_a_in_HSE06_MHz": -0.17, "axial_b_MHz": {"HSE06": -0.31, "DD-PBE0": -0.35, "r²SCAN": -0.35, "PBEsol": -0.4}, "principal_values_in_HSE06_MHz": [0.79, 0.72, -0.17], "axis_of_b_in_HSE06": "-0.45 -0.45 0.77", "quadrupole_coupling_eQVzz/h_MHz": {"HSE06": -26.1, "DD-PBE0": -25.4, "r²SCAN": -25.3, "PBEsol": -23.9}, "η_in_HSE06": 0.67}, {"nucleus": "⁴⁷Ti", "count": 2, "place_Å": "0.00 0.00 2.99", "from_the_nearest_atom_with_the_most_spin_Å": 2.99, "neighbours": "6 O at 1.92 to 2.04 Å", "spin_on_each_atom": {"HSE06": -0.008, "DD-PBE0": -0.007, "r²SCAN": -0.007, "PBEsol": -0.003}, "spin_in_its_sphere_in_HSE06": {"p": -0.001, "d": -0.007}, "isotropic_a_MHz": {"HSE06": 0.52, "DD-PBE0": 0.52, "r²SCAN": 0.85, "PBEsol": 0.62}, "core's_part_of_a_in_HSE06_MHz": -0.22, "axial_b_MHz": {"HSE06": -0.15, "DD-PBE0": -0.14, "r²SCAN": -0.14, "PBEsol": -0.12}, "principal_values_in_HSE06_MHz": [0.68, 0.66, 0.22], "axis_of_b_in_HSE06": "0.01 0.01 1.00", "quadrupole_coupling_eQVzz/h_MHz": {"HSE06": -21.9, "DD-PBE0": -21.3, "r²SCAN": -21.1, "PBEsol": -19.8}, "η_in_HSE06": 0.3}], "agreement_between_methods": {"about": "Each is against HSE06. The overlap is 1 − Σ|s − s′|/Σ(|s| + |s′|) over all atoms, and is 1 where their spins are the same. The counts and the mean are over the shells above that have a principal value of 5 MHz or more in HSE06, and the mean is of the changes' sizes, in the principal value whose axis lies nearest to that of HSE06's largest.", "DD-PBE0": {"overlap_of_the_atoms'_spins": 0.96, "shells_with_the_same_sign_of_a": "4 of 4", "same_strongest_shell": true, "mean_change_in_the_largest_principal_value_percent": 8}, "r²SCAN": {"overlap_of_the_atoms'_spins": 0.94, "shells_with_the_same_sign_of_a": "3 of 4", "same_strongest_shell": true, "mean_change_in_the_largest_principal_value_percent": 18}, "PBEsol": {"overlap_of_the_atoms'_spins": 0.89, "shells_with_the_same_sign_of_a": "4 of 4", "same_strongest_shell": true, "mean_change_in_the_largest_principal_value_percent": 22}}, "host_crystal": {"space_group": "P4_2/mnm", "primitive_cell_Å": ["0.0000 0.0000 2.9532", "4.5962 0.0000 0.0000", "0.0000 4.5962 0.0000"], "supercell_matrix": [[3, 0, 2], [-3, 2, 0], [-3, 0, 2]], "nearest_image_Å": 12.8}, "run_times": ["a rough start in PBEsol or PBEsol+U, an HSE06 relaxation, and the couplings in HSE06 and then in the three other methods, in VASP (144 atoms): 7,961 s on 16 vCPUs (Intel Xeon)."]}